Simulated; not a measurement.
{"formula": "Cd5ZnO6", "space_group": "C2/m", "property": "vacancy", "of": {"defect": "O vacancy", "charge": 0}, "method": {"name": "r²SCAN supercell, relaxed in a fixed cell", "program": "dft", "known_error": "In 25 pure metals the vacancy's energy was 0.3 eV from the measured one on average and up to 1.1 eV off, and O's in twelve oxides 0.8 eV and up to 1.9; no alloy or metallic compound was checked, and of magnetic compounds only two oxides, whose O vacancies were 0.3 and 0.9 eV too high."}, "notes": ["Only the neutral defect was calculated, though in a crystal with a gap a charged one may cost less.", "An element's sites are numbered in the order in which the structure lists them.", "The remaining notes are on the crystal's structure and ground state.", "The gap of an oxide of Zn, Cd, In or tetravalent Sn in r²SCAN is often half the real one."], "structure": {"cell": {"a": 5.679, "b": 9.861, "c": 5.672, "beta": 109.41}, "sites": [["Cd", "2a", 0, 0, 0], ["Cd", "4g", 0, 0.334, 0], ["Cd", "4h", 0, 0.1668, 0.5], ["Zn", "2d", 0, 0.5, 0.5], ["O", "4i", 0.2675, 0, 0.7306], ["O", "8j", 0.2413, 0.3411, 0.7446]], "relaxed_in": "r²SCAN", "starting_structure": "a calculated one from the Alexandria database"}, "values": {"formation_energy_with_its_atom_put_in_its_element_eV": null, "element_as": null, "change_of_net_moment_muB": null}, "ground_state": {"method": "r²SCAN", "program": "dft", "energy_above_hull_meV_per_atom": 43, "magnetic_order": "none"}, "notes_on_the_results": {"notes": ["Its energy isn't settled. The electrons or holes that it frees crowd the bands of so small a supercell, which can make its energy far too high. In a supercell of 96 atoms that repeats every 11.3 Å, the calculation gave 1.51 eV for the vacancy on O1, against O₂ molecules. That is after 1.51 eV was taken off, by an estimate, for electrons or holes that crowd the bands. A lone vacancy's energy in this crystal may be very different, so nothing here counts as a value. A learned potential (PET-OMat) gave DFT its first guess."]}, "run_times": {"this_property": ["The learned potential PET-OMat, relaxations of a supercell with a vacancy (95 atoms, 2 defect positions): 30 s on 16 vCPUs (Intel Xeon).", "r²SCAN relaxation in a fixed cell, 3 runs (8 k-points, 4 steps): from 44 s to 2.0 min (both of those: 95 atoms) on 16 vCPUs (Intel Xeon), summing to 3.6 min.", "r²SCAN single point, 6 runs (95 atoms): from 96 s (8 k-points, spin-polarised) to 3.6 min (36 k-points) on 16 vCPUs (Intel Xeon), summing to 14 min.", "r²SCAN single point (95 atoms, 8 k-points): 4 s on one H100 GPU.", "r²SCAN single point (95 atoms, 8 k-points): 3.0 min on 4 vCPUs (Intel Xeon Platinum 8259CL).", "r²SCAN single point (12 atoms, 64 k-points): 10 s on 4 vCPUs (Intel Xeon 6975P-C).", "Together these used 5.0 vCPU-hours and 4 s of an H100.", "Its runs, timed or not, include those on the perfect crystal, but not any shared ones behind its element's energy."]}}